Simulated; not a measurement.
{"formula": "CrFeIr2", "space_group": "P4/mmm", "property": "plasma frequency and Fermi velocity", "method": {"name": "r²SCAN", "program": "The DFT code and BoltzTraP2 26.3.1", "known_error": "In our tests on 28 metals, its plasma frequencies missed the measured ones by 13% in the median and were mostly too high, most of all in the magnets Fe and FeSn, at 1.7 and 2.6 times the measured."}, "notes": ["BoltzTraP2 interpolated the bands from 450 irreducible k-points. The sums over the Fermi surface are at 300 K, without spin–orbit coupling. The plasma frequency is Drude's, unscreened. All electrons are taken to have one mean free path λ, which isn't calculated. Correlations that make electrons heavier are left out.", "These are the figures of the magnetic order that is given, and can change much with that order.", "The remaining notes are on the crystal's structure and ground state.", "r²SCAN can give a metal moments that are too large, or that the real one lacks, and can choose the wrong order."], "structure": {"cell": {"a": 2.73, "c": 7.193}, "sites": [["Cr", "1a", 0, 0, 0], ["Fe", "1b", 0, 0, 0.5], ["Ir", "2h", 0.5, 0.5, 0.2575]], "relaxed_in": "r²SCAN", "starting_structure": "a calculated one from the Alexandria database"}, "values": {"plasma_frequency_eV": 4.28, "rms_fermi_velocity_1e5_m_per_s": 4.43, "resistivity_times_mean_free_path_1e-16_ohm_m2": 12.6, "lowest_plasma_frequency_eV": 3.82, "highest_plasma_frequency_eV": 4.49, "resistivity_times_mean_free_path_along_best_axis_1e-16_ohm_m2": 11.9, "resistivity_times_mean_free_path_along_worst_axis_1e-16_ohm_m2": 14.4}, "ground_state": {"method": "r²SCAN", "program": "dft", "energy_above_hull_meV_per_atom": 0, "magnetic_order": "antiferromagnetic"}, "notes_on_the_results": {"notes": ["The plasma frequency is 4.49 eV in the ab plane and 3.82 along c, with a root mean square of 4.28. On their own k-mesh, these sums have 0.48 states per eV and atom at the Fermi level.", "The resistivity times λ is 11.9 × 10⁻¹⁶ Ω m² in the ab plane and 14.4 along c, with a harmonic mean of 12.6."]}, "run_times": {"this_property": ["r²SCAN single point with band energies, 5 runs (8 atoms, 810 k-points, spin-polarised): from 10 s (bands at 450 k-points) to 25 s (bands at 192 k-points) on 16 vCPUs, summing to 88 s.", "BoltzTraP2, band interpolation and Boltzmann transport, 3 runs (8 atoms): from 5 s (20 bands, 192 irreducible k-points) to 7 s (20 bands, 450 irreducible k-points) on 4 vCPUs (AMD EPYC), summing to 18 s.", "Together these used 25 vCPU-minutes."]}}